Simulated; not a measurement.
{"material": "P-6m2 NbN(10-11) on P6₃/mmc Hf(0001)", "family": "joints between two conductors", "design": {"substrate": "Hf", "film": "NbN P-6m2", "fit": 1}, "method": "One abrupt interface between two stoichiometric slabs in vacuum, at 0 K, with the film strained to the substrate. Indices are on the axes of each space group's standard setting. Each crystal was relaxed beforehand in r²SCAN+rVV10 in VASP. The learned potential PET-MAD ranked its faces and endings, and with D3 chose the arrangement, and but for magnetic metals and some other magnets set the film's thinning and inner displacements and each slab's far face, which DFT holds as they are. r²SCAN+rVV10 in our DFT code (PAW, 480 eV, dipole correction) relaxed up to 6 Å on each side of the interface, and the same atoms of each slab alone, for up to three pairs of endings. The values are those of the pair with the highest work of separation less the cost of its two cuts, which is the potential's less what the bare slabs gain in DFT.", "check_against_measurements": {"summary": "The works were compared with published values for 30 pairs. The 6 pairs of solid elements, whose values rest on estimated surface energies, were 0.27 J/m² off (root mean square), but the 24 of a metal on a carbide, nitride or boride, mostly measured as liquid drops and then raised by 28% (the median by which the solid metals' calculated surface energies exceed their liquids' measured surface tensions), were 1.3 J/m² too high on average, and their differences hardly beat predicting none (1.15 against 1.26 J/m²). The work functions of 41 faces, nearly all of elements, were 0.31 eV off, and 0.11 eV too low on average. Works between other compounds, and the distance, are unchecked. About a fifth of the library was added after this comparison: most of its magnets, ordered alloys and semimetals, every crystal of over 24 atoms, and those with Pr, Nd or a noble gas.", "properties": {"work of separation": {"bar": "missed, with an error in a change of 1.18 J/m², against a bar of 0.45 and 1.44 for predicting no change", "least_change_taken_as_resolved": "1.45 J/m²"}, "contact potential": {"bar": "missed, with an error in a change of 0.41 eV, against a bar of 0.30 and 0.82 for predicting no change", "least_change_taken_as_resolved": "0.45 eV"}}}, "warnings": ["Nothing tests how far the two crystals would react in time, or whether this interface could be grown. Other faces, endings or oxygen contents can give very different values."], "substrate": {"formula": "Hf", "space_group": "P6_3/mmc", "lattice_lengths_A": [3.183, 3.183, 5.022], "face": "(0001)", "cells_in_the_ending": 1, "outer_planes_before_relaxing": "Hf, Hf at 2.5 Å", "bare_work_function_eV": 4.61}, "film": {"formula": "NbN", "space_group": "P-6m2", "lattice_lengths_A": [2.948, 2.948, 2.873], "face": "(10-11)", "cells_in_the_ending": 1, "outer_planes_before_relaxing": "Nb, N at 0.3 Å, Nb at 1.9 Å, N at 2.2 Å", "on_the_relaxed_bare_face": "each element's outermost atom lies at a depth of 0.0 Å for Nb and 0.3 Å for N", "note": "The lattice lengths are the unstrained crystal's, and the bare levels the strained film's.", "bare_work_function_eV": 3.57}, "fit": "6 cells of NbN(10-11) on 8 of Hf(0001), with [2-1-1-3] along [5-4-10], in 70.2 Å² and 124 atoms; the film is strained by +3.2% and +0.1% in the plane and −0.8% along its normal", "values": {"work_of_separation_J_per_m2": 3.98, "shortest_distance_across_A": 2.28, "contact_potential_eV": -1.04}, "standard_errors": {}, "definitions": {"work_of_separation_J_per_m2": "The energy to part the interface into two relaxed slabs, with the film still strained.", "shortest_distance_across_A": "The shortest distance between an atom of the substrate and one of the film.", "contact_potential_eV": "The film's work function less the substrate's, on the bare faces that join."}, "search": ["the learned potential PET-MAD, with D3's dispersion, relaxed 32 placings, and has a work of separation of 4.33 J/m² for this one", "Hf ends, before relaxing and in one cell of its face, in Hf, Hf at 2.5 Å", "NbN ends, before relaxing and in one cell of its face, in Nb, N at 0.3 Å, Nb at 1.9 Å, N at 2.2 Å"], "other_endings": [], "bonding": "shortest distance across 2.28 Å (N–Hf, the film's atom first); contacts within 1.17 times their covalent radii and 0.7 Å of both atoms' shortest: N–Hf 5.7 per nm² at 2.28–2.38 Å, Nb–Hf 17.1 per nm² at 2.75–3.40 Å", "structure": {"cell_A": [[-1.591, 8.269, 0.0], [-7.957, -2.756, 0.0], [0.0, 0.0, 38.4]], "symbols": "Hf Hf Hf Hf Hf Hf Hf Hf Hf Hf Hf Hf Hf Hf Hf Hf Hf Hf Hf Hf Hf Hf Hf Hf Hf Hf Hf Hf Hf Hf Hf Hf Hf Hf Hf Hf Hf Hf Hf Hf N Nb N Nb N Nb N Nb N Nb N Nb N Nb N Nb N Nb N Nb N Nb N Nb N Nb N Nb N Nb N Nb N Nb N Nb N Nb N Nb N Nb N Nb N Nb N Nb N Nb N Nb N Nb N Nb N Nb N Nb N Nb N Nb N Nb N Nb N Nb N Nb N Nb N Nb N Nb N Nb N Nb N Nb", "substrate_atoms": 40, "positions_from_the_learned_potential_A": [[-4.78, 0.92, 7.22], [-6.37, 1.84, 9.64], [-4.77, 0.92, 12.2], [-6.26, 1.85, 14.67], [-4.63, 1.05, 17.35], [-6.37, 3.67, 7.22], [-7.96, 4.59, 9.64], [-6.37, 3.68, 12.2], [-8.03, 4.61, 14.72], [-6.38, 3.71, 17.01], [-1.59, 0.92, 7.22], [-3.18, 1.84, 9.64], [-1.59, 0.92, 12.2], [-3.15, 1.75, 14.7], [-1.6, 1.08, 17.53], [-3.19, 3.67, 7.22], [-4.77, 4.59, 9.64], [-3.18, 3.68, 12.2], [-4.81, 4.66, 14.62], [-3.17, 3.73, 16.85], [-4.78, 6.43, 7.22], [-4.77, -0.92, 9.64], [-4.77, 6.43, 12.2], [-4.83, -0.95, 14.82], [-4.96, 6.3, 17.56], [-6.37, -1.84, 7.22], [-7.96, -0.92, 9.64], [-6.37, -1.84, 12.2], [-7.98, -0.96, 14.73], [-6.53, -1.88, 17.53], [-7.96, 0.92, 7.22], [-1.59, 4.59, 9.64], [-7.96, 0.92, 12.2], [-1.49, 4.65, 14.65], [-7.81, 0.95, 17.04], [-1.59, 6.43, 7.22], [-3.18, 7.35, 9.64], [-1.59, 6.43, 12.2], [-3.21, 7.31, 14.85], [-1.7, 6.12, 17.58], [-8.62, 3.7, 31.18], [-7.4, 2.02, 30.93], [-1.01, 4.42, 29.37], [-8.59, 3.9, 29.08], [-7.21, 3.16, 27.47], [-1.0, 4.5, 27.17], [-7.58, 1.0, 25.59], [-7.2, 3.24, 25.27], [-8.74, 2.96, 23.69], [-7.57, 1.07, 23.38], [-6.98, 4.49, 21.81], [-8.72, 3.04, 21.46], [-7.35, 2.33, 19.97], [-6.23, 0.41, 19.62], [-7.83, -0.44, 31.18], [-6.61, -2.11, 30.93], [-0.22, 0.29, 29.37], [-7.79, -0.24, 29.08], [-6.42, -0.97, 27.47], [-0.2, 0.36, 27.17], [-8.37, 5.14, 25.59], [-6.4, -0.89, 25.27], [-7.95, -1.17, 23.69], [-8.35, 5.21, 23.38], [-6.19, 0.33, 21.83], [-7.94, -1.08, 21.46], [-6.54, -1.77, 19.84], [-6.94, 4.54, 19.62], [-3.59, 6.91, 31.18], [-2.36, 5.24, 30.93], [-3.93, 4.88, 29.37], [-3.55, 7.11, 29.08], [-2.17, 6.38, 27.47], [-3.91, 4.96, 27.17], [-2.54, 4.22, 25.59], [-2.16, 6.46, 25.27], [-3.7, 6.17, 23.68], [-2.53, 4.29, 23.36], [-1.94, 7.71, 21.86], [-3.67, 6.25, 21.44], [-2.23, 5.61, 19.86], [-1.2, 3.61, 19.57], [-2.79, 2.78, 31.18], [-1.57, 1.1, 30.93], [-3.13, 0.75, 29.37], [-2.75, 2.98, 29.08], [-1.38, 2.25, 27.47], [-3.12, 0.82, 27.17], [-1.74, 0.08, 25.59], [-1.36, 2.32, 25.27], [-2.91, 2.05, 23.69], [-1.73, 0.15, 23.39], [-1.16, 3.56, 21.8], [-2.91, 2.12, 21.45], [-1.55, 1.43, 19.86], [-1.92, 7.81, 19.69], [-4.91, -0.9, 31.18], [-5.28, 5.69, 30.93], [-6.85, 5.34, 29.37], [-4.87, -0.7, 29.08], [-5.09, 6.84, 27.47], [-6.83, 5.42, 27.17], [-5.46, 4.68, 25.59], [-5.08, 6.92, 25.27], [-5.03, -1.63, 23.69], [-5.43, 4.75, 23.36], [-3.27, -0.12, 21.86], [-5.0, -1.56, 21.45], [-5.17, 6.05, 19.84], [-4.07, 4.02, 19.52], [-5.71, 3.24, 31.18], [-4.49, 1.56, 30.93], [-6.05, 1.21, 29.37], [-5.67, 3.44, 29.08], [-4.3, 2.7, 27.47], [-6.03, 1.28, 27.17], [-4.66, 0.54, 25.59], [-4.28, 2.78, 25.27], [-5.83, 2.51, 23.69], [-4.65, 0.61, 23.39], [-4.06, 4.02, 21.77], [-5.82, 2.57, 21.46], [-4.47, 1.84, 19.91], [-3.27, -0.03, 19.69]], "relaxed_positions_A": [[-4.78, 0.92, 7.22], [-6.37, 1.84, 9.64], [-4.77, 0.92, 12.2], [-6.26, 1.85, 14.64], [-4.7, 0.89, 17.12], [-6.37, 3.67, 7.22], [-7.96, 4.59, 9.64], [-6.37, 3.68, 12.2], [-8.01, 4.57, 14.7], [-6.35, 3.6, 17.06], [-1.59, 0.92, 7.22], [-3.18, 1.84, 9.64], [-1.59, 0.92, 12.2], [-3.11, 1.75, 14.67], [-1.58, 1.08, 17.51], [-3.19, 3.67, 7.22], [-4.77, 4.59, 9.64], [-3.18, 3.68, 12.2], [-4.84, 4.62, 14.63], [-3.2, 3.66, 16.87], [-4.78, 6.43, 7.22], [-4.77, -0.92, 9.64], [-4.77, 6.43, 12.2], [-4.82, -0.99, 14.75], [-4.97, 6.23, 17.55], [-6.37, -1.84, 7.22], [-7.96, -0.92, 9.64], [-6.37, -1.84, 12.2], [-7.97, -1.0, 14.7], [-6.49, -1.84, 17.55], [-7.96, 0.92, 7.22], [-1.59, 4.59, 9.64], [-7.96, 0.92, 12.2], [-1.56, 4.64, 14.63], [-7.9, 0.9, 16.95], [-1.59, 6.43, 7.22], [-3.18, 7.35, 9.64], [-1.59, 6.43, 12.2], [-3.22, 7.32, 14.78], [-1.78, 6.1, 17.55], [-8.63, 3.72, 31.16], [-7.41, 2.04, 30.91], [-1.02, 4.44, 29.36], [-8.59, 3.92, 29.06], [-7.22, 3.19, 27.46], [-1.0, 4.52, 27.15], [-7.59, 1.02, 25.57], [-7.21, 3.26, 25.26], [-8.75, 2.99, 23.68], [-7.58, 1.09, 23.37], [-6.99, 4.51, 21.8], [-8.74, 3.05, 21.46], [-7.35, 2.37, 20.01], [-6.26, 0.49, 19.58], [-7.84, -0.41, 31.16], [-6.62, -2.09, 30.91], [-0.22, 0.31, 29.36], [-7.8, -0.21, 29.06], [-6.43, -0.95, 27.46], [-0.21, 0.39, 27.15], [-8.38, 5.16, 25.57], [-6.41, -0.87, 25.26], [-7.95, -1.15, 23.68], [-8.37, 5.24, 23.37], [-6.2, 0.36, 21.82], [-7.93, -1.06, 21.46], [-6.55, -1.74, 19.83], [-6.95, 4.54, 19.62], [-3.59, 6.94, 31.16], [-2.37, 5.26, 30.91], [-3.94, 4.9, 29.36], [-3.56, 7.14, 29.06], [-2.18, 6.4, 27.46], [-3.92, 4.98, 27.15], [-2.55, 4.24, 25.57], [-2.17, 6.48, 25.26], [-3.71, 6.2, 23.67], [-2.53, 4.31, 23.36], [-1.95, 7.72, 21.83], [-3.7, 6.27, 21.43], [-2.25, 5.63, 19.82], [-1.2, 3.61, 19.54], [-2.8, 2.8, 31.16], [-1.58, 1.12, 30.91], [-3.14, 0.77, 29.36], [-2.76, 3.0, 29.06], [-1.39, 2.27, 27.46], [-3.13, 0.84, 27.15], [-1.75, 0.1, 25.57], [-1.37, 2.34, 25.26], [-2.92, 2.06, 23.68], [-1.74, 0.17, 23.37], [-1.16, 3.58, 21.79], [-2.9, 2.14, 21.47], [-1.54, 1.44, 19.86], [-1.93, 7.84, 19.68], [-4.92, -0.87, 31.16], [-5.29, 5.72, 30.91], [-6.85, 5.36, 29.36], [-4.88, -0.67, 29.06], [-5.1, 6.86, 27.46], [-6.84, 5.44, 27.15], [-5.46, 4.7, 25.57], [-5.08, 6.94, 25.26], [-5.04, -1.61, 23.68], [-5.44, 4.78, 23.36], [-3.29, -0.1, 21.82], [-5.02, -1.53, 21.44], [-5.19, 6.06, 19.81], [-4.07, 4.03, 19.54], [-5.72, 3.26, 31.16], [-4.49, 1.58, 30.91], [-6.06, 1.23, 29.36], [-5.68, 3.46, 29.06], [-4.3, 2.73, 27.46], [-6.04, 1.3, 27.15], [-4.67, 0.56, 25.57], [-4.29, 2.8, 25.26], [-5.83, 2.53, 23.69], [-4.66, 0.63, 23.38], [-4.07, 4.05, 21.77], [-5.83, 2.59, 21.49], [-4.48, 1.87, 20.01], [-3.32, 0.03, 19.63]], "largest_force_eV_per_A": 0.074}, "run_times": ["structure search with the learned potential PET-MAD and D3 (124 atoms): 137 s on 16 vCPUs (AMD EPYC).", "r²SCAN+rVV10 relaxation of a slab in our DFT code, 2 runs (84 to 124 atoms): 57 to 407 s each on 16 vCPUs (AMD EPYC, Intel Xeon).", "r²SCAN+rVV10 single point of a slab in our DFT code, 3 runs (40 to 124 atoms): 100 to 263 s each on 16 vCPUs (AMD EPYC, Intel Xeon).", "r²SCAN+rVV10 relaxation of a slab in our DFT code (40 atoms): 144 s on 16 vCPUs (AMD EPYC)."]}